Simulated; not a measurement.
{"property": "XPS core-level shifts at a defect", "host": "cubic BN", "formula": "BN", "space_group": "F-43m", "defect": "Mg on a site of B next to an interstitial H", "symbol": "Mg_B–H_i(-2)", "charge": -2, "series": ["Core-level shifts of Mg in cubic BN", "Core-level shifts of the host's atoms around a guest on a site of B next to an interstitial H in cubic BN"], "method": "Every value is calculated by DFT, and not measured, in the plane-wave PAW program VASP 6.6.1. The cell has 216 sites, on a lattice from r²SCAN in our DFT code, with one mean-value k-point, a cutoff of 410 eV and the PAW files B_GW, H, Mg_GW and N. The start is the lowest state of this charge in an earlier search of many sites, shapes and spins, in r²SCAN and HSE06. Its relaxation is in the meta-GGA r²SCAN, as a closed shell. That state's bonds, charges and core levels are used to choose at most three atoms, within 5.5 Å of the defect. On that structure, r²SCAN, the screened hybrid HSE06 and the GGA PBEsol give each one's binding energy as the difference of two total energies (ΔSCF), without and with a whole core hole. Its electron leaves the cell, the valence electrons relax, and the atoms and the other core electrons are held. The hole has no spin, and there is no spin–orbit coupling. Such an energy holds a constant of the PAW file, so only its shift is given, from a reference in the same supercell. Our own code aligns each cell with the perfect one by its far atoms' core levels, and takes out the potential of a charged defect's images, as Kumagai and Oba's point charges (Phys. Rev. B 89, 195205) in the crystal's calculated static permittivity. Bader charges are from critic2, with the smooth valence density summed in the whole density's basins, so they can differ from all-electron ones. The warm-ups start from neutral atoms' density, which in a charged cell draws a harmless warning from VASP's mixer (BRMIX).", "definitions": "A positive shift is to a higher binding energy. It's that between two peaks of one sample, with one Fermi level, in the limit of few defects. A defect that moves the Fermi level also moves all the peaks together, which isn't counted. A charged defect's own potential is counted, with no screening by free carriers or by a nearby defect of the other sign. The initial-state part is from the Kohn–Sham core level in the ground state, and the screening part is the rest, which is negative where the electrons screen the hole better than at the reference. The final state is the one that an SCF with a closed shell reached, and there are no satellites, widths or intensities. Few atoms lie beside a dilute defect, so a shift doesn't show that its peak could be seen. A small v is a vacancy.", "lab_check": "This method missed its lab check, whose mark was a mean miss of 25%. On 36 shifts of a host's atom with one or two known bonds changed, r²SCAN's mean miss was 0.63 eV, or 56% of the measured shifts' mean size (59% in HSE06 and 52% in PBEsol). Of the 34 that were measured at 0.3 eV or more, it gave 33 the right sign and 1 almost no shift, but it gave the smaller shift of Si–H in silicon the wrong sign. All are lines of O, C, Si, Ge or As, so no metal's line was checked, and none was measured at a lone defect in a bulk crystal. They are of the same bond at a surface, at an interface or in a film, where its strain, screening and charge differ. Our shift was too large in 13 of the 14 where our defect was charged (mostly O–H), and too small in 15 of the 22 where it was neutral. On 6 shifts between two forms of a guest, mostly in heavily doped or implanted samples, r²SCAN's mean miss was 2.55 eV (89%), with every sign right. Most of that miss is from two shifts in SiO₂ between forms of opposite charge, which it made about 2.5 times too large.", "known_error": "In our tests in r²SCAN, a cell about twice as large moved 35 shifts at 16 charged defects by a mean 0.02 eV (1.5% of their mean size) and at most 0.08, and 12 shifts at 6 neutral ones by a mean 0.04 eV (6%) and at most 0.15, at a deep defect in silicon. A cutoff of 600 eV with harder PAW files for the light elements moved 20 shifts by a mean 0.01 eV (0.7%). Like atoms' core levels in the perfect cells differ by up to 0.04 eV, and mostly by under 0.01, so a shift of under 0.1 eV means little. Searching 61 defects again, with three times the random moves, found a lower state at 7 of their 183 stable charges (4%).", "notes": ["H has no core level.", "In our test on one pair of gas molecules, the frozen core of this PAW file for Mg made the Mg 2p shift 13% larger than all-electron ΔSCF's in PySCF.", "In our test on one pair of gas molecules, the frozen core of this PAW file for B made the B 1s shift 7% larger than all-electron ΔSCF's in PySCF."], "lines": [{"line": "Mg 2p", "atom": "Mg1", "which": "the defect's own Mg", "neighbours_in_r²SCAN": "1 H at 1.58 Å, 4 N at 1.81 to 1.85 Å and 1 B at 2.26 Å", "Bader_charge_in_r²SCAN_e": 1.54, "against": "the line of Mg_B(-1) in the same crystal", "shift_eV": {"r²SCAN": -0.79, "HSE06": -0.81, "PBEsol": -0.78}, "agreement_between_methods": "The three methods agree on the sign. They span 0.03 eV, or 4% of their mean size.", "parts_in_r²SCAN_eV": {"initial_state": -0.69, "screening": -0.1}, "alignment_and_images_included_in_r²SCAN_eV": -0.47, "reference_sites_in_r²SCAN": [{"neighbours": "4 N at 1.82 Å", "Bader_charge_e": 1.55}]}, {"line": "B 1s", "atom": "B3", "which": "the B whose bonds the defect changes most, or one of several such, which is on or near a site of its own, 1.2 Å from the nearest part of the defect", "neighbours_in_r²SCAN": "1 H at 1.16 Å and 3 N at 1.52 to 1.58 Å", "Bader_charge_in_r²SCAN_e": 2.12, "against": "the line of B in the perfect crystal", "shift_eV": {"r²SCAN": -2.52, "HSE06": -2.51, "PBEsol": -2.49}, "agreement_between_methods": "The three methods agree on the sign. They span 0.03 eV, or 1% of their mean size.", "parts_in_r²SCAN_eV": {"initial_state": -2.24, "screening": -0.28}, "alignment_and_images_included_in_r²SCAN_eV": -0.94, "reference_sites_in_r²SCAN": [{"neighbours": "4 N at 1.56 Å", "Bader_charge_e": 2.19}]}, {"line": "N 1s", "atom": "N7", "which": "the N whose bonds the defect changes most, or one of several such, which is on or near a site of its own, 1.9 Å from the nearest part of the defect", "neighbours_in_r²SCAN": "3 B at 1.46 to 1.52 Å and 1 Mg at 1.85 Å", "Bader_charge_in_r²SCAN_e": -2.24, "against": "the line of N in the perfect crystal", "shift_eV": {"r²SCAN": -3.09, "HSE06": -3.18, "PBEsol": -3.07}, "agreement_between_methods": "The three methods agree on the sign. They span 0.11 eV, or 4% of their mean size.", "parts_in_r²SCAN_eV": {"initial_state": -3.28, "screening": 0.19}, "alignment_and_images_included_in_r²SCAN_eV": -0.94, "reference_sites_in_r²SCAN": [{"neighbours": "4 B at 1.56 Å", "Bader_charge_e": -2.19}]}], "structure_in_r²SCAN": {"shape": "One Mg lies on a 4-fold site of B, with 1 H at 1.58 Å, 4 N at 1.81 to 1.85 Å and 1 B at 2.26 Å. One H lies between the sites, with 1 B at 1.16 Å. Those two atoms are 1.58 Å apart. Of the host's other atoms, these have drawn apart: N–B from 1.56 to 2.08 Å.", "largest_force_eV_per_Å": 0.02, "triplet_above_the_closed_shell_at_this_structure_and_k_point_eV": 4.27, "nearest_and_most_shifted_atoms": {"columns": "atom, x, y and z (Å from the defect's middle), Bader charge (e), and initial-state shift (eV; B 1s, Mg 2p and N 1s) from its own site in the perfect crystal, or for one of the defect's own atoms from its reference", "rows": ["Mg1 -0.443 -0.463 0.463 +1.54 -0.69", "H2 0.443 0.463 -0.463 -0.68 –", "B3 -0.233 1.129 -1.129 +2.12 -2.24", "B4 1.409 1.400 0.489 +2.20 -1.20", "B5 1.409 -0.489 -1.400 +2.20 -1.20", "N6 -1.496 -1.503 1.503 -2.24 -2.72", "N7 -1.546 0.588 -0.587 -2.24 -3.28", "N8 0.625 -1.524 -0.614 -2.24 -2.92", "N9 0.625 0.614 1.525 -2.24 -2.93", "N10 0.509 0.429 -2.339 -2.20 -1.53", "N11 0.509 2.339 -0.429 -2.20 -1.53", "N12 2.331 0.463 -0.463 -2.19 -1.23", "B13 -0.471 -2.272 2.273 +2.20 -1.10", "B14 -2.267 -2.270 0.474 +2.20 -1.13", "B15 -2.267 -0.474 2.271 +2.20 -1.13", "B16 1.401 -2.277 0.398 +2.20 -1.23", "N17 -1.395 2.345 -2.344 -2.16 -2.82"]}, "references": {"Mg_B(-1)": "One Mg lies on a 4-fold site of B, with 4 N at 1.82 Å."}, "primitive_cell_Å": ["1.8049 -1.8049 0.0000", "-1.8049 0.0000 -1.8049", "1.8049 1.8049 0.0000"], "supercell_matrix": [[-3, 0, 3], [-3, 0, -3], [-3, -6, -3]], "nearest_image_Å": 10.8}, "run_times": ["r²SCAN relaxation in VASP, with core levels and a triplet's single point, 2 runs (216 to 217 atoms): 545 to 569 s each on 16 vCPUs (AMD EPYC, Intel Xeon).", "r²SCAN relaxation of the perfect cell in VASP, with core levels (216 atoms): 154 s on 16 vCPUs (AMD EPYC).", "r²SCAN single point in VASP, and its Bader charges in critic2, 3 runs (216 to 217 atoms): 119 to 168 s each on 16 vCPUs (AMD EPYC, Intel Xeon).", "r²SCAN single points without a core hole and with each, in VASP, from a semilocal warm-up, 4 runs (216 to 217 atoms): 161 to 753 s each on 16 vCPUs (AMD EPYC).", "HSE06 single point without a core hole, in VASP, from a semilocal warm-up, 3 runs (216 to 217 atoms): 326 to 555 s each on 16 vCPUs (Intel Xeon).", "HSE06 single point with a core hole, in VASP, from a semilocal warm-up, 6 runs (216 to 217 atoms): 319 to 594 s each on 16 vCPUs (AMD EPYC, Intel Xeon).", "PBEsol single points without a core hole and with each, in VASP, from a semilocal warm-up, 4 runs (216 to 217 atoms): 101 to 413 s each on 16 vCPUs (AMD EPYC).", "PBEsol single point without a core hole, in VASP, from a semilocal warm-up (216 atoms): 150 s on 16 vCPUs (AMD EPYC)."]}